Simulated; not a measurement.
{"formula": "MnRhSe2", "space_group": "Pmm2", "property": "Bader charges", "method": {"name": "r²SCAN+rVV10, with Bader's analysis of the density", "program": "our DFT code", "known_error": "In our tests on over 100 crystals, our DFT code's and VASP's mean charges of an element differed by 0.01 e in the median, and by about 0.3 e at most, in perchlorates, where our DFT code's match a calculation with all the electrons."}, "notes": ["A Bader charge is not an oxidation state: in a salt it's usually smaller, and in an alloy it also counts how the atoms share the space.", "Our own script averages the atoms' charges, and gives any maximum of the density on a bond between two like atoms of a non-metal or metalloid to those atoms.", "Electrons between the atoms, as in an electride, count as an atom's unless the density has a maximum there.", "The remaining notes are on the crystal's structure and ground state.", "Without a U, r²SCAN+rVV10 can turn an insulating sulfide or selenide with moments into a metal, as r²SCAN did GaV₄S₈ in our tests, though most such metals had no gap in HSE06 either.", "r²SCAN+rVV10 can give a metal moments that are too large, or that the real one lacks, and can choose the wrong order."], "structure": {"cell": {"a": 3.805, "b": 3.963, "c": 5.451}, "sites": [["Mn", "1a", 0, 0, 0], ["Rh", "1d", 0.5, 0.5, 0.0181], ["Se", "1b", 0, 0.5, 0.7356], ["Se", "1c", 0.5, 0, 0.2898]], "relaxed_in": "r²SCAN+rVV10", "starting_structure": "a calculated one from the Alexandria database"}, "values": {"mean_charges_e": {"Mn": 0.99, "Rh": -0.08, "Se": -0.46}, "mean_basin_volumes_Å3": {"Mn": 11.7, "Rh": 18.7, "Se": 25.9}}, "ground_state": {"method": "r²SCAN+rVV10", "program": "our DFT code", "energy_above_hull_meV_per_atom": 244, "magnetic_order": "antiferromagnetic"}, "notes_on_the_results": {"notes": ["The remaining notes are on the crystal's structure and ground state.", "The crystal's relaxation began in space group Pm with 4 atoms in the primitive cell, and ended within 0.03 Å of the higher symmetry of space group Pmm2."]}, "run_times": {"this_property": ["Our DFT code, r²SCAN+rVV10 single point with Bader charges (8 atoms, 1,440 k-points, spin-polarised): 71 s on 16 vCPUs (AMD EPYC)."]}}